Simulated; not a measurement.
{"formula": "Ag2SnTeS2", "space_group": "Imm2", "property": "surface energy and band edges", "of": {"face": "(1 0 1)", "terminations": ["2 Ag, with Sn at 0.29 Å beneath it as cut", "TeS2, with Sn at 0.71 Å beneath it as cut"]}, "method": {"name": "r²SCAN+rVV10 on a slab", "program": "dft"}, "notes": ["The cut breaks 4.4 Ag–S (2.52 Å) and 2.2 Sn–Te (2.81 Å) bonds per nm², for the two new faces together.", "The slab's two sides differ, so its energy and stress are their means, and any pair of numbers is in the order of the terminations.", "The slab is bare and stoichiometric. A learned potential (PET-OMat) chose its cut.", "The values leave out spin–orbit coupling.", "The remaining notes are on the crystal's structure and ground state.", "r²SCAN+rVV10 puts Cu's and Ag's filled d levels too high, so such a compound's gap is typically 0.6 to 1.1 eV too narrow, and can close."], "caution": "Some of these results are doubtful; see the notes after them.", "structure": {"cell": {"a": 4.295, "b": 12.346, "c": 6.053}, "sites": [["Ag", "4d", 0, 0.3155, 0], ["Sn", "2a", 0, 0, 0.0825], ["Te", "2b", 0, 0.5, 0.284], ["S", "4d", 0, 0.1661, 0.286]], "relaxed_in": "r²SCAN+rVV10", "starting_structure": "a calculated one, made by putting other elements into a structure from the Materials Project or the Crystallography Open Database and relaxing it with the learned potential PET-OMat", "slab": {"atoms": 36, "thickness_A": 21.0, "surface_cell": {"a": 7.2, "b": 7.2, "gamma": 118.0}}}, "values": {"mean_surface_energy_J_per_m2": null, "ionisation_energy_eV": null, "electron_affinity_eV": null}, "ground_state": {"method": "r²SCAN+rVV10", "program": "dft", "energy_above_hull_meV_per_atom": 67, "magnetic_order": "none"}, "notes_on_the_results": {"notes": ["As cut, the slab seems to have an electric field inside, from a polar cut or from charge that passes between its sides, and it wasn't relaxed. Another termination of this face needn't have one. Such a field tilts a slab's levels, and makes its energy depend on its thickness. So its figures are unreliable, and none is given as a value."], "on_the_method": {"known_error": "None applies, since it gives no value."}}, "run_times": {"this_property": ["The learned potential PET-OMat, first guess at the structure, which DFT may not use (6 atoms): 7 s on 4 vCPUs (Intel Xeon).", "The learned potential PET-OMat, screening and relaxations of candidate slabs, 5 runs (at most 128 atoms): from 23 s (1 face) to 2.5 min (14 faces) on 16 vCPUs, summing to 6.2 min.", "r²SCAN+rVV10 single point, 16 runs: from 18 s (12 atoms, 112 k-points) to 6.7 min (84 atoms, 32 k-points, cell with vacuum) on 16 vCPUs (AMD EPYC), summing to 29 min.", "r²SCAN+rVV10 single point, 8 runs: from 16 s (6 atoms, 160 k-points) to 47 s (18 atoms, 35 k-points, cell with vacuum) on 4 vCPUs (AMD EPYC), summing to 3.8 min.", "r²SCAN+rVV10 relaxation in a fixed cell, 3 runs (cell with vacuum): from 26 s (24 atoms, 24 k-points, 4 steps) to 89 s (48 atoms, 8 k-points, 7 steps) on 16 vCPUs (AMD EPYC), summing to 2.5 min.", "r²SCAN+rVV10 single point with band energies (24 atoms, 35 k-points, bands at 26 k-points, cell with vacuum): 50 s on 16 vCPUs (AMD EPYC).", "r²SCAN+rVV10 single point with band energies (6 atoms, 135 k-points, bands at 1 k-point): 9 s on 4 vCPUs (AMD EPYC).", "HSE06 single point with band energies (6 atoms, 135 k-points, bands at 4 k-points): 42 s on 16 vCPUs (Intel Xeon).", "HSE06 single point, 2 runs: 60 s (6 atoms, 135 k-points) and 2.9 min (18 atoms, 12 k-points, cell with vacuum) on 16 vCPUs.", "Together these used 12 vCPU-hours.", "These runs were for 7 cuts of its faces together."]}}